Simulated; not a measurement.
{"formula": "V2W4Mo3", "space_group": "P-3m1", "property": "optical response and colour of a metal", "method": {"name": "r²SCAN", "program": "dft", "known_error": "In our tests on 21 metals, its reflectance near 633 nm missed the measured one by 4 percentage points in the median, but by 19 to 28 in copper, TiN and AuAl₂, and in an earlier test by 38 in VN."}, "notes": ["The spectrum is that of independent particles, without local fields or spin–orbit coupling. The free electrons' damping isn't calculated, but taken as 0.1 eV. The transitions between bands are smeared by 0.1 eV, and their lifetimes, which would smooth peaks and dips, are left out.", "A reflectance is a flat surface's at normal incidence, and the colour is that of its mirror reflection in daylight. They and ε are means over polarisations. The film is free-standing and has that mean ε, and the sunlight is AM1.5G. The sphere is far smaller than the wavelength, and a value for a range is a mean over photon energy.", "The lowest plasmon is taken as the first energy at which ε₁ rises through zero with an ε₂ under 2, or under 5 if that zero is sharp. The strongest peak of energy loss can lie far higher. Over 8 eV ε₁ often grazes zero, so the plasmon can be many eV wide, and another zero could have counted. Its energy hasn't been tested against measurement."], "values": {"unscreened_plasma_energy_of_free_electrons_eV": 6.6, "least_unscreened_plasma_energy_over_polarisations_eV": 6.39, "polarisation_of_plasmon_and_onset": "none, as they are those of the mean ε", "lowest_plasmon_eV": 15.72, "interband_onset_eV": null, "reflectance_percent": {"450 nm": 56, "550 nm": 56, "633 nm": 59, "650 nm": 60}, "permittivity_at_633_nm": {"ε1": -1.2, "ε2": 26}, "interband_ε2": {"0.5 eV": 48, "0.75 eV": 36, "1 eV": 41, "1.25 eV": 38, "1.5 eV": 34, "2 eV": 26, "3 eV": 23, "5 eV": 21}, "plasmonic_quality_−ε1/ε2_at_633_nm": 0.05, "colour_CIELAB": {"L*": 80, "a*": 2, "b*": 1, "C*": 2}, "sunlight_absorbed_by_an_opaque_piece_percent": 36, "daylight_through_a_10_nm_film_percent": 17, "width_of_hyperbolic_range_eV": 0.0, "absorption_of_a_small_sphere_in_water_um2_per_um3": {"400 to 700 nm": 10, "700 to 1350 nm": 3.8}, "mean_interband_ε2_from_800_to_2500_nm": 38}, "structure": {"cell": {"a": 4.412, "c": 8.103}, "sites": [["V", "2d", "1/3", "2/3", 0.2223], ["W", "2c", 0, 0, 0.3314], ["W", "2d", "1/3", "2/3", 0.8884], ["Mo", "1a", 0, 0, 0], ["Mo", "2d", "1/3", "2/3", 0.5559]], "relaxed_in": "r²SCAN", "starting_structure": "a calculated one from the Alexandria database"}, "ground_state": {"method": "r²SCAN", "program": "dft", "energy_above_hull_meV_per_atom": 17, "magnetic_order": "none"}, "notes_on_the_results": {"notes": ["The free electrons' plasma energy is 6.60 eV (6.7 across c and 6.4 along c). The mean ε₁ first rises through zero at 2.12 eV, but with an ε₂ of 25 that is too damped to count as a plasmon. The lowest zero that is sharp, or has little loss, is the plasmon at 15.72 eV.", "Up to 8 eV, the mean ε₂ of the transitions between bands has a local peak of 24 at 4.6 eV. It is already over 1 at 0.3 eV, the lowest energy that is looked at, so no onset is given. A clear window, in which it stays under 1 just above the plasmon, is looked for only where the plasmon lies under 5 eV.", "The absorption of a small sphere of it in water has no strong, clear peak between 0.5 and 5 eV, but rises to 25 μm² per μm³ by 5 eV. The sphere's plasmon needs ε₁ near −3.5 and a small ε₂.", "From 2.08 eV to 2.20 eV, ε₁ is negative for one polarisation and positive for another, and that is the widest of several such stretches. But to count as hyperbolic it has to be larger in size than ε₂ in both, and no such range is 0.05 eV wide. Within that stretch it comes nearest at 2.14 eV, where ε is 0.62 + 25i across c and −0.64 + 25i along c."]}, "run_times": {"this_property": ["r²SCAN single point with independent-particle optics (9 atoms, 576 k-points, 150 bands, k·p interpolation between the k-points): 2.4 min on 4 vCPUs (AMD EPYC)."]}}